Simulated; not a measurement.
{"formula": "CaCuSb", "space_group": "P6_3/mmc", "property": "Mössbauer parameters", "of": {"nucleus": "121Sb"}, "method": {"name": "r²SCAN", "program": "dft", "known_error": "In our tests its isomer shifts missed 16 measured ones by 0.5 mm/s on average, and its quadrupole couplings missed 83 measured ones of various elements, three of them Sb's, by 10% in the median."}, "notes": ["The parameters are for atoms at rest. Velocities are for the γ ray of 37.13 keV. The coupling is eQVzz, for the ground level's tabulated quadrupole moment Q of −543 mb (Stone, IAEA, INDC(NDS)-0833, 2021).", "The isomer shift is against InSb, from the density at the nucleus by a straight line that is fitted to the measured shifts of 16 sites. In our tests that line put InSb itself at +0.47 mm/s, and not at zero. How well it ranks similar crystals hasn't been tested.", "Spin–orbit coupling is left out, which can move the gradients at and beside Sb. In our tests it moved some heavy elements' by next to nothing, and Bi's in Bi₂Se₃ by over half."], "caution": "The crystal's structure or ground state is in some doubt; see the notes after the results.", "structure": {"cell": {"a": 4.432, "c": 8.24}, "sites": [["Ca", "2a", 0, 0, 0], ["Cu", "2c", "1/3", "2/3", 0.25], ["Sb", "2d", "1/3", "2/3", 0.75]], "relaxed_in": "r²SCAN", "starting_structure": "a calculated one from the Open Quantum Materials Database"}, "values": {"sites": {"Sb": {"isomer_shift_mm_per_s": 2.14, "quadrupole_coupling_mm_per_s": 2.18, "Vzz_1e21_V_per_m2": -4.97, "asymmetry": 0, "Vzz_axis": "along c"}}}, "ground_state": {"method": "r²SCAN", "program": "dft", "energy_above_hull_meV_per_atom": 0, "magnetic_order": "none"}, "notes_on_the_results": {"notes": ["By Löwdin's projections, Sb's valence shell holds 1.57 s and 4.29 p electrons, of which the p orbital along the axis of Vzz holds 1.50 electrons, and the two across it 1.40 each on average. These counts move charge from anions to cations, so they compare only between sites with like neighbours, and to about 0.03 electron. In our tests an imbalance of under 0.2 electron followed the gradient poorly. In a few test crystals an s electron was worth about −19 mm/s of shift, and a p electron +1.", "The remaining notes are on the crystal's structure and ground state.", "The crystal's relaxation began in space group P6_3mc with 6 atoms in the primitive cell, and ended within 0.03 Å of the higher symmetry of space group P6_3/mmc.", "The ground state's bands, in r²SCAN, touch or overlap only slightly, and that functional can close a real gap.", "Spin–orbit coupling takes the ground state's density of states at the Fermi level from 0.02 to 0.06 per eV per atom."]}, "run_times": {"this_property": ["r²SCAN single point with electric field gradients (6 atoms, 3,610 k-points): 9 s on 16 vCPUs (AMD EPYC).", "r²SCAN single point with electric field gradients (6 atoms, 1,568 k-points): 20 s on 4 vCPUs (Intel Xeon).", "r²SCAN single point (6 atoms, 726 k-points): 20 s on 4 vCPUs (Intel Xeon).", "Together these used 5.1 vCPU-minutes."]}}